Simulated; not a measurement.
{"formula": "Ti8MnCu3", "space_group": "P4/mmm", "property": "optical response and colour of a metal", "method": {"name": "r²SCAN", "program": "dft", "known_error": "In our tests on 21 metals, its reflectance near 633 nm missed the measured one by 4 percentage points in the median, but by 19 to 28 in copper, TiN and AuAl₂, and in an earlier test by 38 in VN."}, "notes": ["The spectrum is that of independent particles, without local fields or spin–orbit coupling. The free electrons' damping isn't calculated, but taken as 0.1 eV. The transitions between bands are smeared by 0.1 eV, and their lifetimes, which would smooth peaks and dips, are left out.", "A reflectance is a flat surface's at normal incidence, and the colour is that of its mirror reflection in daylight. They and ε are means over polarisations. The film is free-standing and has that mean ε, and the sunlight is AM1.5G. The sphere is far smaller than the wavelength, and a value for a range is a mean over photon energy.", "r²SCAN puts the filled d bands of Cu too high, so any transitions from them begin too low, in a true metal by some tenths of an eV. These are the figures of the magnetic order that is given, and can change much with that order. The plasma energy and colour can be far off if the moments are false.", "The lowest plasmon is taken as the first energy at which ε₁ rises through zero with an ε₂ under 2, or under 5 if that zero is sharp. The strongest peak of energy loss can lie far higher. Over 8 eV ε₁ often grazes zero, so the plasmon can be many eV wide, and another zero could have counted. Its energy hasn't been tested against measurement.", "The remaining notes are on the crystal's structure and ground state.", "r²SCAN can give a metal moments that are too large, or that the real one lacks, and can choose the wrong order."], "caution": "The crystal's structure or ground state is in some doubt; see the notes after the results.", "values": {"unscreened_plasma_energy_of_free_electrons_eV": 3.04, "least_unscreened_plasma_energy_over_polarisations_eV": 2.09, "polarisation_of_plasmon_and_onset": "across c", "lowest_plasmon_eV": 15.59, "interband_onset_eV": null, "reflectance_percent": {"450 nm": 55, "550 nm": 60, "633 nm": 60, "650 nm": 60}, "permittivity_at_633_nm": {"ε1": -2.1, "ε2": 27}, "interband_ε2": {"0.5 eV": 76, "0.75 eV": 47, "1 eV": 36, "1.25 eV": 35, "1.5 eV": 30, "2 eV": 27, "3 eV": 12, "5 eV": 6.9}, "plasmonic_quality_−ε1/ε2_at_633_nm": 0.08, "colour_CIELAB": {"L*": 82, "a*": -2, "b*": 5, "C*": 5}, "sunlight_absorbed_by_an_opaque_piece_percent": 40, "daylight_through_a_10_nm_film_percent": 19, "width_of_hyperbolic_range_eV": 0.0, "absorption_of_a_small_sphere_in_water_um2_per_um3": {"400 to 700 nm": 16, "700 to 1350 nm": 4.3}, "mean_interband_ε2_from_800_to_2500_nm": 42}, "structure": {"cell": {"a": 2.909, "c": 21.93}, "sites": [["Ti", "2g", 0, 0, 0.1761], ["Ti", "2g", 0, 0, 0.3341], ["Ti", "2h", 0.5, 0.5, 0.0858], ["Ti", "2h", 0.5, 0.5, 0.4209], ["Mn", "1a", 0, 0, 0], ["Cu", "1b", 0, 0, 0.5], ["Cu", "2h", 0.5, 0.5, 0.2552]], "relaxed_in": "r²SCAN", "starting_structure": "a calculated one, made by putting other elements into a structure from the Materials Project or the Crystallography Open Database and relaxing it with the learned potential PET-OMat"}, "ground_state": {"method": "r²SCAN", "program": "dft", "energy_above_hull_meV_per_atom": 20, "magnetic_order": "ferrimagnetic", "kind_of_order_is_decided_in_this_method": false}, "notes_on_the_results": {"notes": ["The free electrons' plasma energy is 3.04 eV (3.4 across c and 2.1 along c). The plasmon is given for light polarised across c, where the crystal conducts best. That polarisation's ε₁ first rises through zero at 0.81 eV, but with an ε₂ of 42 that is too damped to count as a plasmon. The lowest zero that is sharp, or has little loss, is the plasmon at 15.59 eV. By axis, the lowest plasmons are: none under 8 eV (a zero at 0.81 eV is too damped) across c and 7.89 eV (a zero at 1.11 eV is too damped) along c.", "Up to 8 eV, the mean ε₂ of the transitions between bands has a local peak of 15 at 3.8 eV. For light polarised across c, the ε₂ of the transitions between bands is already over 1 at 0.3 eV, the lowest energy that is looked at, so no onset is given. A clear window, in which it stays under 1 just above the plasmon, is looked for only where the plasmon lies under 5 eV.", "The absorption of a small sphere of it in water has no strong, clear peak between 0.5 and 5 eV, but rises to 77 μm² per μm³ by 5 eV. The sphere's plasmon needs ε₁ near −3.5 and a small ε₂.", "From 3.53 eV to 3.96 eV, ε₁ is negative for one polarisation and positive for another, and that is the widest of several such stretches. But to count as hyperbolic it has to be larger in size than ε₂ in both, and no such range is 0.05 eV wide. Within that stretch it comes nearest at 3.77 eV, where ε is −3.7 + 15i across c and 3.4 + 14i along c.", "The remaining notes are on the crystal's structure and ground state.", "The magnetic order is undecided, since the lowest states are too close to rank with confidence."]}, "run_times": {"this_property": ["r²SCAN single point with independent-particle optics (12 atoms, 576 k-points, 288-point k-mesh for the optics, 190 bands, k·p interpolation between the k-points, spin-polarised): 1.8 min on 16 vCPUs (AMD EPYC)."]}}